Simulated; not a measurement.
{"formula": "CrO", "space_group": "Cccm", "property": "effective masses", "method": {"name": "r²SCAN+U without spin–orbit coupling or phonons, as the bare bands' conductivity masses, averaged over each edge's carriers at 300 K", "program": "The DFT code and BoltzTraP2 26.3.1", "known_error": "We have no test on magnets, whose masses depend strongly on the functional and the U."}, "notes": ["A carrier's mass is the harmonic mean over directions.", "The distance to the next band is the least at one k-point, among the states within 0.1 eV of the edge.", "The moments are held in their order, which a real crystal may have lost at 300 K. Another order, even of nearly the same energy, can halve or double a heavy mass.", "These masses can depend strongly on the U, and with the same U two codes differed by a quarter in one of our tests. Real carriers in such a crystal may hop as small polarons, which are left out.", "The remaining notes are on the crystal's structure and ground state.", "In our tests on oxides, the gap in r²SCAN with a U missed measured ones by 0.5 eV on average, and was about as often too wide as too narrow.", "r²SCAN+U can choose the wrong magnetic order, or give one to a crystal that really has none."], "caution": "The crystal's structure or ground state is in some doubt; see the notes after the results.", "structure": {"cell": {"a": 4.144, "b": 4.237, "c": 5.355}, "sites": [["Cr", "4e", 0.25, 0.25, 0], ["O", "4a", 0, 0, 0.25]], "relaxed_in": "r²SCAN+U (U = 1 eV on Cr)", "starting_structure": "a calculated one from the Materials Project"}, "values": {"electron_mass_mₑ": 1.2, "electron_masses_by_direction_mₑ": {"along b": 0.51, "along a": 2.9, "along c": 5.0}, "electron_density_of_states_mass_mₑ": 2.1, "effective_density_of_conduction_states_at_300_K_per_cm3": 7.7e+19, "distance_to_the_next_conduction_band_of_its_spin_eV": 0.0, "hole_mass_mₑ": 2.1, "hole_masses_by_direction_mₑ": {"along c": 1.7, "along b": 2.0, "along a": 2.7}, "hole_density_of_states_mass_mₑ": 2.0, "effective_density_of_valence_states_at_300_K_per_cm3": 7.3e+19, "distance_to_the_next_valence_band_of_its_spin_eV": 0.42}, "ground_state": {"method": "r²SCAN+U", "program": "dft", "energy_above_hull_meV_per_atom": 79, "magnetic_order": "antiferromagnetic"}, "notes_on_the_results": {"notes": ["The magnetic cell is twice as large as the crystal's primitive cell. That folds the bands, so the next band can be the same one, brought from another wavevector.", "The remaining notes are on the crystal's structure and ground state.", "The crystal's relaxation began in space group C2/c with 4 atoms in the primitive cell, and ended within 0.03 Å of the higher symmetry of space group Cccm.", "The lowest calculated mixture of competing phases rests on the fitted energy of Cr, with which that metal's compounds are usually off by 0.1 eV for each of its atoms, and seldom by over 0.3. Alloys and other metal-rich compounds of Cr are left out in r²SCAN+U, and one of them might lower the mixture.", "In rougher runs, whose k-points may differ, another magnetic order has nearly the lowest one's energy, and a gap in r²SCAN+U that is about 0.5 eV wider."]}, "run_times": {"this_property": ["r²SCAN+U single point with band energies, 5 runs (8 atoms, 392 k-points, spin-polarised): from 11 s (bands at 168 k-points) to 15 s (bands at 320 k-points) on 16 vCPUs (AMD EPYC), summing to 65 s.", "BoltzTraP2, band interpolation and Boltzmann transport (8 atoms, 8 bands, 686 irreducible k-points): 11 s on 4 vCPUs (Intel Xeon).", "Together these used 18 vCPU-minutes."]}}